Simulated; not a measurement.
{"material": "amorphous Hf₀.₉Ti₀.₁O₂ on 4H-SiC", "family": "amorphous insulators on GaN and silicon carbide", "design": {"channel": "4H-SiC", "host": "Hf", "guest": "Ti", "share": 0.1, "nitrogen": 0}, "what": "band alignment of amorphous Hf₀.₉Ti₀.₁O₂ on 4H-SiC(0001)", "method": "The line-up is the mean of 10 stacks in r²SCAN, and the insulator's edges are the median of 6 vibrating cells in dielectric-dependent PBE0. All were quenched with the learned potential PET-MAD. The channel's edges are HSE06's, with spin–orbit coupling. The code is our DFT code, but for the channel's lattice and spin–orbit shift and the permittivity, which are VASP's. The interfaces are abrupt, with no interlayer. A stack has a gap if r²SCAN gives it over 0.3 eV at its one k-point. The others are averaged in, and the barriers are unsound if they are the majority. The optical permittivity is from r²SCAN in VASP.", "check_against_measurements": {"summary": "Barriers for holes were compared with 18 photoemission values from three groups, mostly of simple oxides on GaN. A change of insulator within one group's values was 0.63 eV off, against 1.03 eV for predicting no change, but among the metal oxides alone it was hardly better than predicting no change. Barriers for electrons failed the same check (1.6 eV off, no better than no change), and oxynitrides, the interface's own dipole and the other properties are unchecked.", "properties": {"barrier for holes": {"bar": "missed, with an error in a change of 0.63 eV, where 0.5 was allowed and predicting no change gives 1.03", "least_change_taken_as_resolved": "0.65 eV"}}, "failed": {"barrier for electrons": "an error in a change of 1.63 eV, against a bar of 0.50 and 1.60 for predicting no change"}}, "known_limit": "Against 12 measured cases on GaN and SiC, ten of this method's conduction edges were within about 0.8 eV, as often high as low. MgO's was about 3 eV too low, and that of an oxide of Al and Ti 1.5 eV too high. So a change in the barrier for electrons between insulators was no better than predicting none.", "caveats": ["By our own rule, a cell is partly crystallised if its cations' strongest Bragg peak is over half a perfect crystal's. Glassy ones have 0.15 to 0.4 of it, and some lie between.", "The hybrid's gaps of these glasses can miss those of real films by about 2 eV either way. Silica's is 9.9 eV against a measured 8.9 (Afanas'ev and Stesmans, 2000), and MgO's barriers on GaN are 2.3 eV for holes and 0.1 for electrons, against a measured 1.2 and 2.8 (Supardan and colleagues, 2019)."], "against_photoemission": "This very pair wasn't compared. In the check's HfO₂ on 4H-SiC, the insulator's conduction edge over the channel's valence edge is 0.23 eV above one group's measured value, and the barrier for holes is 0.57 eV above one group's measured value. This design may miss by another amount.", "percent_of_stacks_with_a_gap": 100.0, "channel_gap_ev": 3.137, "values": {"electron_barrier_ev": 0.662, "hole_barrier_ev": 2.024, "insulator_gap_ev": 5.823, "density_g_cm3": 8.658, "optical_permittivity": 4.245}, "standard_errors_of_sampling": {"electron_barrier_ev": 0.136, "hole_barrier_ev": 0.08, "insulator_gap_ev": 0.109, "density_g_cm3": 0.12, "optical_permittivity": 0.05}, "partly_crystallised_but_counted_with_the_rest": {"stacks": "1 of 10", "cells_of_the_glass": "0 of 6"}, "definitions": "The barrier for holes is the channel's valence edge less the insulator's, and that for electrons is the insulator's conduction edge less the channel's. By our own rule, the glass's valence edge passes over one filled level for every 20 anions, which in oxides usually puts it 0.2 to 0.7 eV under the highest, and with nitrogen can put it further. Its conduction edge passes over up to as many empty levels that are spread over fewer than ten atoms.", "run_times": ["r²SCAN and HSE06 on the channel's crystal in our DFT code (8 atoms): 8 s on 16 vCPUs (Intel Xeon).", "melt, quench and vibrations of the glass with PET-MAD, 6 runs (99 atoms): 1,401 to 1,451 s each on 4 vCPUs (AMD EPYC).", "r²SCAN relaxation of the glass in our DFT code, 6 runs (99 atoms): 182 to 562 s each on 16 vCPUs (AMD EPYC).", "levels of the glass in our DFT code, once with HSE06 and twice with dielectric-dependent PBE0, 6 runs (99 atoms): 435 to 839 s each on 16 vCPUs (AMD EPYC, Intel Xeon).", "melt and quench of the insulator on the channel with PET-MAD, 10 runs (273 atoms): 812 to 2,491 s each on 16 vCPUs (AMD EPYC, Intel Xeon).", "r²SCAN relaxation of the stack in our DFT code, 10 runs (369 atoms): 227 to 455 s each on 16 vCPUs (AMD EPYC, Intel Xeon)."]}